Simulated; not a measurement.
{"series": "Capture at the levels of v_Ga–v_O in crystalline InGaZnO₄, with Ga and Zn ordered in rows", "what_changes": "the charge", "about": "These values are gathered from the members' own records, and the series may have further members that aren't given here. A pair of members is compared in the methods that have both. The methods disagree on it if two put it in opposite orders, each by more than any stated margin, and it's otherwise too close to tell if one is within that margin. Signs are counted likewise. A percentage is null where the mean size is within the margin. Agreement between methods doesn't show that they're right.", "quantities": [{"quantity": "the level above the valence band, in eV", "methods_and_checks": ["DFT, in supercells of 120 to 224 sites, with the screened hybrid HSE06, r²SCAN with 1/ε∞ of exact exchange (DD-r²SCAN), the middle-range hybrid HISS and plain r²SCAN. Each has its own band edges and its own curves, along the line between the two charges' minima. A small v is a vacancy. HSE06's levels passed their lab check, missing 55 measured ones, mostly in Si, Ge and GaN, by 0.13 eV on average (10% of the gap), while HISS's and r²SCAN's failed it. HSE06's differences within a host missed by 0.14 eV, nearly their own mean size, its only three in oxides were about 0.4 eV too shallow, and no gate oxide or silicon nitride was checked."], "members": [{"member": "(+1/0)", "note": "It lies on site 1 of O's 4 kinds (2 Ga and 2 Zn at a mean 1.99 Å in the crystal). +1 is never the stable charge. Its own record has further notes.", "HSE06": 0.88, "DD-r²SCAN": 1.53, "HISS": 1.42, "r²SCAN": 0.12}, {"member": "(0/-1)", "note": "It lies on site 1 of O's 4 kinds (2 Ga and 2 Zn at a mean 1.99 Å in the crystal). Its own record has further notes.", "HSE06": 1.13, "DD-r²SCAN": 1.78, "HISS": 1.67, "r²SCAN": 0.53}], "agreement": {"margin": 0.03, "all methods": {"on_each_member's_sign": {"agree": 2, "disagree": 0}, "on_each_pair's_order": {"disagree": 0}}, "DD-r²SCAN against HSE06": {"on_each_member's_sign": {"agree": 2, "disagree": 0}, "on_each_pair's_order": {"disagree": 0}, "mean_difference": 0.65, "mean_absolute_difference_as_percent_of_the_mean_size": 64.7, "mean_absolute_difference_in_changes_between_members_as_percent_of_their_mean_size": 0.0}, "HISS against HSE06": {"on_each_member's_sign": {"agree": 2, "disagree": 0}, "on_each_pair's_order": {"disagree": 0}, "mean_difference": 0.54, "mean_absolute_difference_as_percent_of_the_mean_size": 53.7, "mean_absolute_difference_in_changes_between_members_as_percent_of_their_mean_size": 0.0}, "r²SCAN against HSE06": {"on_each_member's_sign": {"agree": 2, "disagree": 0}, "on_each_pair's_order": {"disagree": 0}, "mean_difference": -0.68, "mean_absolute_difference_as_percent_of_the_mean_size": 67.7, "mean_absolute_difference_in_changes_between_members_as_percent_of_their_mean_size": 64.0}}}, {"quantity": "the mean of the two charges' relaxation energies, in eV", "methods_and_checks": ["DFT, in supercells of 120 to 224 sites, with the screened hybrid HSE06, r²SCAN with 1/ε∞ of exact exchange (DD-r²SCAN), the middle-range hybrid HISS and plain r²SCAN. Each has its own band edges and its own curves, along the line between the two charges' minima. A small v is a vacancy. These missed their lab check: 20 in HSE06, mostly in GaN, were too large by 0.17 eV on average (53% of their mean), as an offset and not a factor, though changes within a host were good to 28%."], "members": [{"member": "(+1/0)", "note": "It lies on site 1 of O's 4 kinds (2 Ga and 2 Zn at a mean 1.99 Å in the crystal). +1 is never the stable charge. Its own record has further notes.", "HSE06": 0.99, "DD-r²SCAN": 1.21, "HISS": 1.32, "r²SCAN": 0.39}, {"member": "(0/-1)", "note": "It lies on site 1 of O's 4 kinds (2 Ga and 2 Zn at a mean 1.99 Å in the crystal). Its own record has further notes.", "HSE06": 0.99, "DD-r²SCAN": 1.2, "HISS": 1.31, "r²SCAN": 0.44}], "agreement": {"margin": 0.03, "all methods": {"on_each_member's_sign": {"agree": 2, "disagree": 0}, "on_each_pair's_order": {"agree": 0, "disagree": 0}}, "DD-r²SCAN against HSE06": {"on_each_member's_sign": {"agree": 2, "disagree": 0}, "on_each_pair's_order": {"agree": 0, "disagree": 0}, "mean_difference": 0.215, "mean_absolute_difference_as_percent_of_the_mean_size": 21.7, "mean_absolute_difference_in_changes_between_members_as_percent_of_their_mean_size": null}, "HISS against HSE06": {"on_each_member's_sign": {"agree": 2, "disagree": 0}, "on_each_pair's_order": {"agree": 0, "disagree": 0}, "mean_difference": 0.325, "mean_absolute_difference_as_percent_of_the_mean_size": 32.8, "mean_absolute_difference_in_changes_between_members_as_percent_of_their_mean_size": null}, "r²SCAN against HSE06": {"on_each_member's_sign": {"agree": 2, "disagree": 0}, "on_each_pair's_order": {"agree": 0, "disagree": 0}, "mean_difference": -0.575, "mean_absolute_difference_as_percent_of_the_mean_size": 58.1, "mean_absolute_difference_in_changes_between_members_as_percent_of_their_mean_size": null}}}, {"quantity": "the classical barrier to capturing an electron, in eV, where the level is in the gap and the curves give one under 2.5", "methods_and_checks": ["DFT, in supercells of 120 to 224 sites, with the screened hybrid HSE06, r²SCAN with 1/ε∞ of exact exchange (DD-r²SCAN), the middle-range hybrid HISS and plain r²SCAN. Each has its own band edges and its own curves, along the line between the two charges' minima. A small v is a vacancy. These missed their lab check: half of 16 in HSE06 were 0.12 to 2.3 eV where the measured activation energy is under 0.09, so a high one doesn't show that the real capture is slow."], "members": [{"member": "(+1/0)", "note": "It lies on site 1 of O's 4 kinds (2 Ga and 2 Zn at a mean 1.99 Å in the crystal). +1 is never the stable charge. Its own record has further notes. HSE06's, DD-r²SCAN's and HISS's rest on an extended curve."}, {"member": "(0/-1)", "note": "It lies on site 1 of O's 4 kinds (2 Ga and 2 Zn at a mean 1.99 Å in the crystal). Its own record has further notes.", "HSE06": 0.09}]}, {"quantity": "the classical barrier to capturing a hole, in eV, where the level is in the gap and the curves give one under 2.5", "methods_and_checks": ["DFT, in supercells of 120 to 224 sites, with the screened hybrid HSE06, r²SCAN with 1/ε∞ of exact exchange (DD-r²SCAN), the middle-range hybrid HISS and plain r²SCAN. Each has its own band edges and its own curves, along the line between the two charges' minima. A small v is a vacancy. These missed their lab check: half of 16 in HSE06 were 0.12 to 2.3 eV where the measured activation energy is under 0.09, so a high one doesn't show that the real capture is slow."], "members": [{"member": "(+1/0)", "note": "It lies on site 1 of O's 4 kinds (2 Ga and 2 Zn at a mean 1.99 Å in the crystal). +1 is never the stable charge. Its own record has further notes. DD-r²SCAN's and HISS's rest on an extended curve.", "HSE06": 0.0, "DD-r²SCAN": 0.08, "HISS": 0.01, "r²SCAN": 0.05}, {"member": "(0/-1)", "note": "It lies on site 1 of O's 4 kinds (2 Ga and 2 Zn at a mean 1.99 Å in the crystal). Its own record has further notes. HSE06's, DD-r²SCAN's, HISS's and r²SCAN's rest on an extended curve.", "HSE06": 0.03, "HISS": 0.08, "r²SCAN": 0.01}]}]}